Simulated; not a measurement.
{"formula": "Sc2HfCo3", "space_group": "P4/mmm", "property": "relaxed structure and formation energy", "method": {"name": "r²SCAN", "program": "dft", "known_error": "On magnetic metals in our tests, it missed measured formation enthalpies by 0.08 eV per atom and volumes by 2% on average. Its competing phases and elements may have used any of our builds. Put on one zero, their energies agreed within 0.13 meV per atom in nine of ten, but about one magnetic run in fifty ended in another state."}, "notes": ["A learned potential took the relaxation's first steps, and DFT finished it. No distortion of lower symmetry was looked for, except any that an order of spins or orbitals brings, so the crystal may be unstable against one.", "The values with spin–orbit coupling rest on a further run, with no atom moved and the spins started along c. All the others leave it out.", "The hull is built from a list of measured and predicted phases of these elements, in the same method. Most of those were relaxed by a learned potential and then loosely by DFT, which in a few left the potential's cell as it was.", "In our tests the cohesive energies of 22 transition metals missed by 0.4 eV per atom on average, and a compound carries its elements' errors in proportion.", "The states at the Fermi level are averaged over about 0.1 eV.", "A label such as Co1 counts that element's sites, in the structure's order.", "The formation energy is relative to hcp Sc (ferromagnetic in r²SCAN, unlike the real metal; the moments lower that metal by about 40 meV per Sc atom), hcp Hf and ferromagnetic fcc Co (lower in r²SCAN than its usual form).", "Our list of phases has no other structure of this formula, so none was compared.", "r²SCAN puts the magnetic metals Cr, Fe and Co too low in energy beside many of their compounds, so one that has been made can seem unstable, most of all where that element is among its competing phases. In our tests, the formation energies of CoSb, Co₂P, Zr₂Co, HfCo₂, FeGe, FeSi and Cr₃Si lay about 0.1 to 0.2 eV per atom above measured ones, but those of Pt's alloys with Cr or Fe (CrPt₃, FePt, FePt₃ and Fe₃Pt) lay about as far below.", "r²SCAN can give a metal moments that are too large, or that the real one lacks, and can choose the wrong order."], "structure": {"cell": {"a": 3.148, "c": 9.464}, "sites": [["Sc", "2g", 0, 0, 0.3355], ["Hf", "1a", 0, 0, 0], ["Co", "1d", 0.5, 0.5, 0.5], ["Co", "2h", 0.5, 0.5, 0.1599]], "relaxed_in": "r²SCAN", "before_relaxation": {"source": "a calculated one from the Open Quantum Materials Database", "space_group": "P4/mmm", "cell": {"a": 3.132, "c": 9.392}, "sites": [["Sc", "2g", 0, 0, 0.3358], ["Hf", "1a", 0, 0, 0], ["Co", "1d", 0.5, 0.5, 0.5], ["Co", "2h", 0.5, 0.5, 0.1597]]}}, "values": {"formation_energy_eV_per_atom": -0.359, "energy_above_hull_meV_per_atom": 0, "cohesive_energy_eV_per_atom": 5.12, "band_gap_eV": 0.0, "states_at_fermi_level_per_eV_per_atom": 0.35, "unenhanced_sommerfeld_coefficient_mJ_per_K2_per_mol_of_atoms": 0.83, "density_g_per_cm3": 7.88, "volume_Å3_per_atom": 15.63, "magnetic_order": "ferromagnetic", "kind_of_order_is_decided_in_this_method": true, "net_moment_μB_per_formula_unit": 1.29, "formation_energy_with_spin_orbit_eV_per_atom": -0.363, "band_gap_with_spin_orbit_eV": 0.0, "states_at_fermi_level_with_spin_orbit_per_eV_per_atom": 0.35, "dimensions_of_bonding": 3, "is_polar": false, "nearest_neighbours_Å": {"Hf–Co": 2.69, "Sc–Co": 2.72}, "neighbours": {"Sc": "8 Co (4 at 2.72 and 4 at 2.78 Å), 5 Sc (1 at 3.11 and 4 at 3.15 Å) and 1 Hf at 3.18 Å", "Hf": "8 Co at 2.69 Å, 4 Hf at 3.15 Å and 2 Sc at 3.18 Å", "Co1": "8 Sc at 2.72 Å and 6 Co (4 at 3.15 and 2 at 3.22 Å)", "Co2": "4 Hf at 2.69 Å, 4 Sc at 2.78 Å and 6 Co (1 at 3.03, 4 at 3.15 and 1 at 3.22 Å)"}, "lowest_mixture_of_other_formulas": [{"formula": "Sc3HfCo4", "space_group": "Pmmm", "share_of_atoms": 0.667, "formation_energy_eV_per_atom": -0.345, "structure_is_from": "Alexandria"}, {"formula": "ScHfCo2", "space_group": "P4/mmm", "share_of_atoms": 0.333, "formation_energy_eV_per_atom": -0.387, "structure_is_from": "Alexandria"}], "energy_above_that_mixture_meV_per_atom": 0}, "notes_on_the_results": {"notes": ["The relaxed crystal is itself among the listed phases, one from OQMD."]}, "run_times": {"relaxation_and_ground_state": ["The learned potential PET-OMat, first guess at the structure, which DFT may not use (6 atoms): 9 s on 4 vCPUs (Intel Xeon).", "r²SCAN single point, 4 runs (spin-polarised): from 13 s (6 atoms, 100 k-points) to 3.0 min (12 atoms, 243 k-points, light settings) on 4 vCPUs (AMD EPYC), summing to 6.0 min.", "r²SCAN relaxation, 7 runs (spin-polarised): from 11 s (6 atoms, 392 k-points, 6 steps) to 36 s (12 atoms, 480 k-points, 4 steps) on 16 vCPUs (AMD EPYC), summing to 2.3 min.", "r²SCAN single point, 14 runs: from 9 s (6 atoms, 486 k-points, light settings) to 35 s (12 atoms, 324 k-points, spin-polarised, light settings) on 4 vCPUs (AMD EPYC), summing to 4.2 min.", "r²SCAN single point, 7 runs (spin-polarised): from 12 s (12 atoms, 300 k-points, light settings) to 43 s (24 atoms, 192 k-points, light settings) on 16 vCPUs (AMD EPYC), summing to 2.4 min.", "r²SCAN single point with band energies (6 atoms, 968 k-points, bands at 234 k-points, spin-polarised): 12 s on 16 vCPUs (AMD EPYC).", "r²SCAN single point with density of states (6 atoms, 243 k-points, 1,944-point k-mesh for the density of states, spin-polarised): 18 s on 4 vCPUs (AMD EPYC).", "r²SCAN+SOC single point with density of states (6 atoms, 243 k-points, 1,944-point k-mesh for the density of states): 22 s on 16 vCPUs (AMD EPYC).", "Together these used 2.1 vCPU-hours."]}}